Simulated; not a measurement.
{"property": "migration barrier of a dopant or an impurity", "host": "Sc2O3", "host_structure": "bixbyite", "guest": "S", "defect": "interstitial S", "charge": -2, "unpaired_electrons": 0, "choice_of_charge": "A rough first look in r²SCAN tried the charges +2, 0 and −2. This one was taken as the lowest of those over part of the gap. It needn't be the stable one at a given Fermi level.", "definition": "The highest point of the lowest path that was found on which the guest can travel without end in at least one direction, counted from the defect's lowest form (a form is a relaxed local minimum), at a fixed charge and spin. As for diffusion in equilibrium, the path needn't pass through that form, though a guest that starts there has to get out of it first. The guest may take a host atom's site while that atom stays beside it (within 3.3 Å for the lowest form, unless the path has a lower one, and about 4.7 Å on the way, or 0.3 Å more in the larger cell). It leaves out the energy to form the defect, and any trapping at others.", "method": "Plane-wave PAW DFT in our DFT code, on the host's r²SCAN lattice, with the supercell fixed and all atoms free. Forms were relaxed from many starts and joined by climbing-image elastic bands, in r²SCAN at 420 eV, in 80 sites with one mean-value k-point. The search then went on from its low forms and hops in 320 sites with the Γ point. In all it took 133 relaxations and 91 bands in r²SCAN. r²SCAN's barrier is from single points on the deciding structures, at 520 eV with one mean-value k-point. HSE06's adds to each of those the change from r²SCAN to HSE06 in the 80-site cell, where both relaxed the forms and the bands. HSE06 had no search of its own. The barrier has no spin polarisation. Single points at 420 eV, with the searches' k-points, then tested the lowest form and the highest saddle against r²SCAN's triplet and, if that lay under 2.5 eV above, against a start with opposite spins. Warnings about magnetism can come from those. A charged cell has a uniform background, and no correction, which would nearly cancel in a barrier. There is no zero-point, thermal, spin–orbit or added dispersion term.", "known_errors": "Against measured barriers of interstitials, r²SCAN missed 13 in covalent semiconductors, mostly silicon, by 0.11 eV on average (at worst 0.75 too low); 5 of H, Li and He in TiO₂, SnO₂ and In₂O₃ by 0.42 eV on average (at worst 1.15 too low); and 10 loosely measured ones, most in nitrides, by 0.43 eV on average (at worst 1.15 too low). HSE06 did about as well. None was of a halogen or in HfO₂, ZrO₂ or Al₂O₃, and a measured barrier can include trapping or be along a harder direction. The search can miss a lower form or path. A second one, with other random starts and twice the effort, moved 3 of 97 barriers by over 0.1 eV. VASP, on the same structures, came within 0.02 eV of 18 r²SCAN barriers of closed-shell defects in hosts with a gap, on average, and 0.11 at worst.", "doubts": ["Some of these results are doubtful; see the notes after them."], "migration_barrier_eV": {"r2SCAN": 1.68, "HSE06": 1.71}, "r2SCAN_barrier_is_for_travel": "in all three dimensions", "directions": {"about": "These are r²SCAN's as relaxed, and those by extent count from form A. Directions and planes are in the conventional cell, and stand for their equivalents, which together may span more dimensions than one path does. All but the lowest had a lighter search, and so are upper bounds.", "r2SCAN_barriers_by_extent_of_travel_eV": {"in all three dimensions": 1.68}, "if_it_never_rests_on_a_host_site": {"r2SCAN_barrier_eV": 2.12, "from_a_form_whose_r2SCAN_energy_is_eV": 0.86, "which_is": "S between the sites. Nearest to the guest are 3 Sc at 2.37 Å, 1 Sc at 2.60 Å, 3 O at 2.63 Å and 3 O at 2.84 Å."}}, "path": {"about": "Structures and energies here are r²SCAN's as relaxed, before the final single points, and energies count from form A. A letter stands for all of a form's copies by symmetry, and a hop may be taken either way. Up to five of the lowest forms are listed, with those on the path. Other atoms than those named may lie well off their sites.", "forms": {"A": {"r2SCAN_energy_eV": 0.0, "is": "S 0.5 Å from a site of O, with a displaced O atom 2.7 Å from it. Nearest to the guest are 4 Sc at 2.28 to 2.50 Å and 2 O at 2.69 to 2.77 Å."}, "B": {"r2SCAN_energy_eV": 0.13, "is": "S 0.6 Å from a site of O, with a displaced O atom 2.6 Å from it. Nearest to the guest are 4 Sc at 2.26 to 2.54 Å and 1 O at 2.59 Å."}, "C": {"r2SCAN_energy_eV": 0.86, "is": "S between the sites. Nearest to the guest are 3 Sc at 2.37 Å, 1 Sc at 2.60 Å, 3 O at 2.63 Å and 3 O at 2.84 Å."}, "D": {"r2SCAN_energy_eV": 0.94, "is": "S between the sites. Nearest to the guest are 3 Sc at 2.41 Å, 6 O at 2.60 to 2.78 Å and at least 3 Sc at 2.81 to 2.82 Å."}, "E": {"r2SCAN_energy_eV": 1.52, "is": "S 0.7 Å from a site of O, with a displaced O atom 2.8 Å from it. Nearest to the guest are 4 Sc at 2.29 to 2.56 Å and 2 O at 2.77 to 2.79 Å."}}, "hops": [{"hop": 1, "between": ["D", "A"], "largest_moves": "O by 1.8 Å and S by 1.5 Å", "r2SCAN_energies_along_it_eV": [0.94, 0.97, 1.11, 1.3, 1.04, 0.7, 0.39, 0.12, 0.0]}, {"hop": 2, "between": ["B", "A"], "largest_moves": "O by 2.3 Å, O by 2.3 Å and S by 1.0 Å", "r2SCAN_energies_along_it_eV": [0.13, 0.58, 1.5, 1.68, 1.38, 0.94, 0.52, 0.36, 0.21, 0.0], "is_the_highest": true}, {"hop": 3, "between": ["B", "C"], "largest_moves": "S by 2.2 Å and O by 2.2 Å", "r2SCAN_energies_along_it_eV": [0.13, 0.61, 1.06, 1.36, 1.29, 1.21, 1.07, 0.9, 0.86]}], "a_sequence_of_hops_that_repeats": [1, 1, 2, 3, 3, 2], "at_the_highest_saddle": "Nearest to the guest are 4 Sc at 2.34 to 2.46 Å and 3 O at 2.73 to 2.91 Å."}, "r2SCAN_as_relaxed_by_sites_in_the_supercell_eV": {"80": 1.54, "320": 1.68, "80, for the larger cell's form and saddle": 1.54}, "structures": {"about": "The cells are the host's r²SCAN ones. The atoms are those within 4.5 Å of the guest, in Å from it, as r²SCAN relaxed them. The saddle needn't lie beside the lowest form.", "space_group": "Ia-3 (206)", "conventional_cell_ang": [[9.835, 0.0, 0.0], [0.0, 9.835, 0.0], [0.0, 0.0, 9.835]], "supercell_ang": [[-9.835, 9.835, 9.835], [9.835, -9.835, 9.835], [9.835, 9.835, -9.835]], "lowest_form": ["S 0.00 0.00 0.00", "Sc -0.49 1.51 1.64", "Sc -0.56 -1.57 -1.63", "Sc 1.88 0.96 -1.25", "Sc 1.71 -1.47 1.09", "O 0.47 -2.64 -0.18", "O 1.00 2.58 -0.16", "O 0.58 0.09 -2.79", "O -1.96 -2.15 -0.13", "O 0.77 0.16 2.81", "O -1.91 0.24 2.33", "O -1.82 2.42 0.39", "O 3.08 0.13 0.27", "O -2.19 0.04 -2.34", "Sc -3.10 -1.21 1.25", "O 0.53 -2.63 2.37", "Sc -3.01 1.55 -1.18", "Sc -0.64 -1.20 3.42", "O 1.03 -2.63 -2.57", "Sc -0.87 -3.56 1.08", "Sc -0.59 3.71 -0.83", "O 2.98 -2.56 -0.19", "Sc -0.96 1.16 -3.63", "O -1.65 2.72 -2.34", "O 0.53 2.94 2.66", "O -4.05 0.09 -0.13", "O 3.26 -0.25 -2.42", "O -2.14 -2.49 2.59", "O -1.81 -2.73 -2.79", "Sc 1.86 -1.22 -3.74", "Sc 1.87 3.73 1.25", "O 2.81 2.44 -2.31", "Sc 1.70 -3.97 -1.10", "O 3.13 2.30 2.20", "Sc 1.84 1.60 3.74"], "highest_saddle": ["S 0.00 0.00 0.00", "Sc 1.74 -0.73 -1.38", "Sc -1.15 -0.79 1.89", "Sc -0.66 1.87 -1.33", "Sc 1.54 1.40 1.32", "O -2.63 -0.40 0.60", "O 0.61 0.59 -2.69", "O -1.32 -2.50 0.70", "O 2.87 0.67 -0.24", "O 0.22 0.68 2.88", "O 0.59 2.92 0.20", "O 0.33 -2.17 -2.19", "O -2.14 0.75 -2.21", "O 2.48 -2.03 0.15", "O 0.65 -2.06 2.52", "Sc -0.92 -0.73 -3.24", "O -2.13 2.80 -0.25", "Sc -1.17 -3.23 -1.10", "Sc -3.46 -0.61 -1.11", "O 2.92 0.22 2.47", "O -2.58 0.68 2.74", "O -2.41 -2.00 -2.37", "Sc 1.41 -3.48 1.26", "Sc -3.32 1.82 1.24", "Sc 1.50 -0.72 3.78", "Sc 3.97 -0.74 0.93", "O 0.18 3.33 -2.52", "O 3.04 -1.77 -2.55", "O -2.20 -2.10 3.11", "Sc -0.95 4.16 0.95", "Sc -1.29 1.74 3.85", "O 0.28 -4.41 -0.29", "Sc -3.28 -2.79 1.30"]}, "notes_on_the_results": {"doubts": ["In r²SCAN a form with the displaced host atom further from the guest, or the host further rearranged, lies up to 1.1 eV below the lowest compact form. It isn't the zero here, so the barrier may be too low by that much, or the defect may break up before it travels."]}, "warnings_in_any_run_including_those_set_aside": {"cutoff_below_recommended": "The cutoff of 420 eV is below the recommended 500 eV.", "changed_orbitals": "An atom's p, d or f electrons moved to other orbitals or atoms between two SCF runs.", "neb_end_point": "The first end point is at least 0.071 eV higher than another geometry on the same side of the energy maximum, so the barrier from this end point is underestimated.", "barrier_in_doubt": "The path is highest at an end point, so it has no barrier, to the accuracy of force_tolerance.", "lost_moment": "An atom or the cell lost its initial magnetic moment."}, "run_times": ["a first look at one charge, with several r²SCAN relaxations side by side, in our DFT code (81 atoms): 268 s on 16 vCPUs (AMD EPYC).", "a stretch of the search, which is many r²SCAN relaxations and elastic bands, in our DFT code, 4 runs (81 to 321 atoms): 1,645 to 6,210 s each on 16 vCPUs (AMD EPYC).", "r²SCAN single point, in our DFT code, 2 runs (81 atoms): 18 to 20 s each on 16 vCPUs (AMD EPYC).", "r²SCAN single point, at the higher cutoff and on the finer mesh, in our DFT code, 5 runs (321 atoms): 153 to 232 s each on 16 vCPUs (AMD EPYC).", "relaxations in r²SCAN and then in HSE06, in our DFT code, 2 runs (81 atoms): 84 to 93 s each on 16 vCPUs (AMD EPYC).", "elastic bands in r²SCAN and then in HSE06, with their ends' relaxations, in our DFT code, 3 runs (81 atoms): 300 to 402 s each on 16 vCPUs (AMD EPYC).", "HSE06 single point, in our DFT code (81 atoms): 47 s on 16 vCPUs (AMD EPYC).", "r²SCAN single points that test a closed shell against spin-polarised states, in our DFT code, 3 runs (81 to 321 atoms): 58 to 323 s each on 16 vCPUs (AMD EPYC)."]}